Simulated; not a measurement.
{"formula": "Bi2CuSbO6", "space_group": "P2_1/c", "property": "point defect", "of": {"defect": "Sn on Bi's site"}, "method": {"name": "HSE06 supercell at one k-point, with the atoms held where r²SCAN left them after a search in PBEsol, and corrected for its size", "program": "VASP 6.6.1, with our DFT code for the band gap and the permittivities, and pydefect 0.10.1 for the correction"}, "notes": ["Charges from +3 to −1 were calculated, in a supercell of 80 atoms whose images lie 11.1 Å apart. There, at one mean-value k-point, away from Γ, VASP relaxed 14 defect structures with PBEsol, and then, with r²SCAN, the best at each charge that the defect held. A relaxation stops, often at its first step in the second functional, once it is predicted to gain under 4 meV more in the first or 8 meV in the second, and that gain is counted. One that runs out of steps may have up to 50 meV left. The size correction (after Kumagai and Oba) uses a static permittivity of 26 to 196 by axis.", "Only the nearest neighbours are listed, so longer bonds may be left out.", "In such a compound of Bi, HSE06's gap may be too wide as well as too narrow, and the levels' depths err with it.", "The remaining notes are on the crystal's structure and ground state.", "r²SCAN binds monovalent Cu in oxides too weakly against divalent Cu and the metal, by about 0.1 eV for each Cu atom in our test against measurement. So it makes Cu₂O unstable against CuO and Cu, though the real one is stable.", "r²SCAN puts Cu's and Ag's filled d levels too high, so such a compound's gap is typically 0.8 to 1.5 eV too narrow, and can close.", "With spin–orbit coupling a gap in r²SCAN is usually too narrow, so it needn't be nearer the real one than the gap without."], "values": {"host_band_gap_eV": 2.88, "stable_charges": [1, -1], "transition_levels": [{"charges": "+1/-1", "above_valence_band_eV": 1.41, "below_conduction_band_eV": 1.46}]}, "structure": {"cell": {"a": 5.828, "b": 6.482, "c": 9.003, "beta": 126.53}, "sites": [["Bi", "4e", 0.257, 0.0576, 0.756], ["Cu", "2a", 0, 0, 0], ["Sb", "2d", 0.5, 0, 0.5], ["O", "4e", 0.1549, 0.1194, 0.4582], ["O", "4e", 0.3316, 0.7179, 0.4405], ["O", "4e", 0.362, 0.0478, 0.2347]], "relaxed_in": "r²SCAN", "starting_structure": "a calculated one from the Alexandria database"}, "ground_state": {"method": "r²SCAN", "program": "our DFT code", "energy_above_hull_meV_per_atom": 99, "magnetic_order": "none"}, "notes_on_the_results": {"notes": ["VASP then ran HSE06 on three of the defect's structures and on the perfect cell, with the atoms held. Those are the states that were stable in r²SCAN or might become so, and the hybrid hasn't tested any other charge. The valence-band top is the perfect cell's highest level, moved by r²SCAN's step from its k-point to the true top, and the gap of 2.9 eV is HSE06's by our DFT code. These values leave out spin–orbit coupling, which narrows the ground state's gap by 0.37 eV.", "As the Fermi level rises through the gap, the defect's charge goes from +1 to −1. (+1/−1) lies 1.41 eV above the valence-band top and 1.46 eV below the conduction-band bottom. It takes more than one electron at once (negative U), and there the charge 0 lies 0.45 eV higher.", "Counting from the valence-band top, the study from r²SCAN's energies, in the same gap, has (+1/−1) at 1.47 eV.", "At a charge of −1, it has 4 O at 2.20 to 2.53 Å, where Bi had 6 O at 2.28 to 2.66 Å (of which 2 O are now 2.90 to 2.93 Å away). At a charge of +1, it has 6 O at 2.06 to 2.32 Å, where Bi had 6 O at 2.28 to 2.66 Å, and lies 0.3 Å off the site."], "on_the_method": {"known_error": "Twenty donors' levels were 0.13 eV from measured ones on average, but the eight deeper than 0.1 eV were 0.3 off and the worst 1.2."}}, "run_times": {"this_property": ["Our DFT code, r²SCAN single point (20 atoms, 36 k-points): 15 s on 4 vCPUs (AMD EPYC).", "Our DFT code, HSE06 single point with band energies (20 atoms, 36 k-points, bands at 4 k-points): 81 s on 16 vCPUs (AMD EPYC).", "Our DFT code, r²SCAN single point with band energies (20 atoms, 80 k-points, bands at 4 k-points): 35 s on 4 vCPUs (Intel Xeon).", "Our DFT code, r²SCAN DFPT Γ-point phonons, permittivity and Born charges with their ground state (20 atoms, 54 k-points, further k-points of its own for the field's response): 2.1 min on 16 vCPUs (Intel Xeon).", "Our DFT code, r²SCAN DFPT Γ-point phonons with their ground state (20 atoms, 224 k-points): 2.3 min on 16 vCPUs (AMD EPYC).", "pydefect, finite-size charge corrections, 15 runs: 2 to 4 s each on 4 vCPUs, summing to 43 s.", "Its runs, timed or not, include those on the perfect crystal, and the semilocal search for the defect's structures."]}}